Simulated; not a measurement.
{"formula": "Rb2RuBr6", "space_group": "Fm-3m", "property": "orbital make-up of the electronic states", "method": {"name": "r²SCAN+rVV10, with Löwdin's projections of the states", "program": "our DFT code", "known_error": "In our tests on 61 crystals, our DFT code and VASP agreed within 0.05 eV on a centre and 1 point on a share nine times in ten, but another choice of orbitals often changes a share by 10 to 60% of itself, and typically moves a centre by 0.1 eV, or by 0.3 for an early metal's d and 0.7 for a metal's p."}, "notes": ["Our DFT code projects the states on free atoms' orbitals, made orthogonal by Löwdin's method, and our own script averages over energy, so counts and shares are approximate.", "The remaining notes are on the crystal's structure and ground state.", "Without a U, the gap in r²SCAN+rVV10 of a compound with moments on an open d shell can be several times too narrow.", "r²SCAN+rVV10 can choose the wrong magnetic order, or give one to a crystal that really has none."], "caution": "The crystal's structure or ground state is in some doubt; see the notes after the results.", "values": {"filled_shells": null, "shares_of_the_band_edges_percent": null}, "structure": {"cell": {"a": 10.33}, "sites": [["Rb", "8c", 0.25, 0.25, 0.25], ["Ru", "4a", 0, 0, 0], ["Br", "24e", 0.2412, 0, 0]], "relaxed_in": "r²SCAN+rVV10", "starting_structure": "a calculated one, made by putting other elements into a structure from the Materials Project or the Crystallography Open Database and relaxing it with the learned potential PET-OMat"}, "ground_state": {"method": "r²SCAN+rVV10", "program": "our DFT code", "energy_above_hull_meV_per_atom": 0, "magnetic_order": "ferromagnetic", "kind_of_order_is_decided_in_this_method": false}, "notes_on_the_results": {"notes": ["A run for this analysis departs from the ground state's: the bands overlap by at least 0.25 eV where they had a gap of 0.24, though this report still divides filled states from empty ones at the valence-band top. So one of the two isn't converged, or they are in different states. For that reason its figures, which follow, don't count as the crystal's values. Filled states per atom, of the shells that this analysis covers, with their centre, and in brackets their mean energies around the 10% and the 90% mark: Rb 4p, 6.0 electrons at −10.18 eV (−10.22 to −10.15); Ru 4d, 6.9 electrons at −3.11 eV (−4.64 to −0.24); Br 4p, 5.4 electrons at −2.52 eV (−4.47 to −1.19). Energies are from the valence-band top, and states are counted down to −12 eV, or −17 for Rb 4p and Br 4p. A shell may have gaps between its marks, and a little weight in a distant band can pull either one far out.", "A run for this analysis departs from the ground state's: the bands overlap by at least 0.25 eV where they had a gap of 0.24, though this report still divides filled states from empty ones at the valence-band top. So one of the two isn't converged, or they are in different states. For that reason its figures, which follow, don't count as the crystal's values. States within 0.3 eV of the valence-band top: 70% Ru 4d, 27% Br 4p and 3% in other orbitals. The highest filled state itself is 67% Ru 4d and 31% Br 4p. States within 0.3 eV of the conduction-band bottom: 66% Ru 4d and 33% Br 4p. The lowest empty state itself is 74% Ru 4d and 24% Br 4p. The analysis covers only Ru 4d and Br 4p, so any other shell, such as the s of Rb and Ru, counts among the other orbitals, however large its part. The other spin's edge lies 0.51 eV below the top and 0.88 eV above the bottom. The top and the bottom have the same spin.", "The remaining notes are on the crystal's structure and ground state.", "The magnetic order is undecided, since the lowest states are too close to rank with confidence.", "A distortion to a lower symmetry strains the crystal by up to 0.4%, which is averaged out in the structure that is given.", "The ground state leaves out spin–orbit coupling, which is strong on Ru, and can change or remove the moments, and with them the order and any gap."]}, "run_times": {"this_property": ["Our DFT code, r²SCAN+rVV10 single point with density of states, 2 runs (9 atoms, 10×10×10 k-mesh for the density of states, spin-polarised): 34 s (5×5×5 k-mesh) and 44 s (7×7×7 k-mesh) on 16 vCPUs."]}}